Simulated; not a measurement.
{"material": "amorphous Hf₆₀Al₂₀Zr₂₀ oxide", "family": "amorphous high-κ oxides", "design": {"base": "Hf", "second": "Zr", "second_percent": 20, "third": "Al", "third_percent": 20, "fourth": null, "fourth_percent": 0, "nitrogen": 0}, "nominal_atomic_percent": {"Al": 6.9, "Hf": 20.69, "O": 65.52, "Zr": 6.9}, "method": "One cell of this glass, which learned potentials quenched from the melt and DFT then relaxed. One cell's values scatter about the glass's. Springs kept the hot anions from pairing. So fast a quench leaves more disorder than a real glass has, and the composition may really crystallise or unmix. VASP then calculated the cells in r²SCAN+rVV10 at one k-point, without spin. A cell counts as relaxed if no force is over 0.15 eV/Å. A learned potential proposes how the ions follow a strain or a field, and directions in which it slides are pinned. That can leave one cell's modulus a fifth too high. The moduli are Voigt's averages, an upper bound. Neighbours are counted within 1.32 times the cation's usual distance to its three nearest anions, and their means are over the cations. The mean bond length averages each kind of bond's median. The formation energy is from the elements' crystals and molecules, whose runs had their own cutoff and k-meshes, with no correction. The electrons' responses are plain r²SCAN's. The spectrum is of independent electrons on a finer mesh, with the empty bands raised by HSE06's shift. Tauc's line is fitted where α is 30,000 to 200,000 per cm, and no gap is given where it ends well below the cells' lowest transitions. The index is at 633 nm, from ε∞ in a finite field, with that spectrum's dispersion.", "check_against_measurements": {"summary": "Against measurements on dense films and bulk glasses of oxides and oxynitrides, this method's mean error, and its root-mean-square error in a change, were: density 1% low and 5% (45 cases); Young's modulus 18% low and 21% (29 cases); index 1% high and 3% (34 cases); dielectric constant κ 3% low and 37% (76 cases); Tauc gap 13% low and 23% (31 cases, and 1 with no value). Over amorphous materials of all sorts, they were 1% high and 2% for 50 bond lengths, and 1% high and 13% for 53 coordination numbers. No formation energy or thermal conductivity was compared.", "properties": {"density": {"bar": "met", "least_change_taken_as_resolved": "12%"}, "Young's modulus": {"bar": "missed, with an error in a change of 21% (23% among films), against a bar of 11% and 64% for predicting no change", "least_change_taken_as_resolved": "26%"}, "refractive index": {"bar": "missed, with an error in a change of 4.1% among films, against a bar of 3.5% and 19% for predicting no change", "least_change_taken_as_resolved": "7%"}, "dielectric constant κ": {"bar": "missed, with an error in a change of 37% (45% among films), against a bar of 15% and 90% for predicting no change", "least_change_taken_as_resolved": "57%"}, "Tauc gap": {"bar": "missed, with an error in a change of 23%, against a bar of 9% and 39% for predicting no change", "least_change_taken_as_resolved": "26%"}, "mean bond length": {"bar": "missed, with an error in a change of 2.7% among films, against a bar of 2% and 22% for predicting no change", "least_change_taken_as_resolved": "4%"}, "mean coordination number": {"bar": "missed, with an error in a change of 13% (15% among films), against a bar of 10% and 69% for predicting no change", "least_change_taken_as_resolved": "17%"}}}, "atoms_in_the_cell": {"Al": 6, "Hf": 21, "O": 65, "Zr": 7}, "density_g_per_cm3": 8.107, "youngs_modulus_gpa": 158.392, "mean_coordination": 6.382, "mean_bond_length_angstrom": 2.082, "formation_energy_ev_per_atom": -3.647, "static_dielectric_constant": 21.855, "refractive_index": 2.098, "tauc_gap_ev": 5.317, "bulk_modulus_gpa": 155.838, "shear_modulus_gpa": 59.519, "electronic_dielectric_constant": 4.274, "hse06_gap_between_levels_at_gamma_ev": 5.054, "failures": [], "structure_from_the_learned_potential": {"cubic_cell_side_angstrom": 10.521, "positions_angstrom": {"Al": [[9.577, 2.749, 9.845], [4.005, 2.226, 9.687], [5.701, 7.474, 8.626], [8.746, 5.12, 8.828], [5.448, 0.471, 6.153], [5.927, 8.355, 5.765]], "Hf": [[2.847, 9.111, 5.548], [8.304, 3.281, 3.773], [8.56, 2.67, 6.938], [3.234, 5.98, 6.616], [7.913, 6.224, 6.146], [2.869, 10.432, 2.531], [8.468, 0.494, 2.108], [5.259, 10.177, 10.426], [0.936, 3.132, 1.727], [2.495, 8.286, 9.922], [5.58, 3.469, 6.846], [0.581, 0.223, 0.098], [2.18, 0.615, 7.872], [9.804, 8.197, 3.677], [2.633, 6.794, 2.843], [0.499, 6.081, 0.507], [7.329, 5.454, 0.88], [0.262, 0.975, 5.046], [5.399, 5.599, 3.906], [7.954, 10.452, 7.876], [3.268, 2.543, 4.58]], "O": [[6.91, 4.601, 2.794], [4.527, 6.186, 8.256], [5.461, 4.722, 0.763], [6.695, 7.309, 4.507], [1.428, 2.996, 3.768], [4.295, 7.763, 6.114], [9.346, 7.893, 5.7], [2.719, 6.572, 0.584], [0.242, 9.85, 3.727], [7.248, 3.04, 5.443], [2.917, 2.424, 8.304], [7.537, 7.323, 1.749], [3.374, 5.953, 4.477], [0.87, 6.844, 4.127], [9.344, 1.482, 3.608], [4.403, 3.89, 3.423], [4.515, 9.561, 1.656], [9.225, 0.729, 6.427], [10.388, 7.347, 1.859], [0.875, 7.179, 9.358], [5.434, 1.656, 0.17], [1.947, 7.597, 6.795], [1.613, 1.197, 1.551], [6.47, 1.543, 7.386], [5.903, 5.255, 5.802], [2.472, 0.541, 4.456], [1.286, 9.606, 8.942], [6.709, 9.811, 6.413], [0.368, 4.079, 0.028], [6.929, 9.833, 1.169], [9.887, 3.745, 8.246], [7.117, 2.016, 2.441], [4.43, 8.481, 9.432], [4.03, 1.575, 2.753], [8.908, 5.316, 4.617], [1.62, 1.978, 6.309], [1.316, 4.969, 6.126], [1.525, 5.109, 2.271], [8.543, 1.603, 8.85], [9.472, 9.756, 0.742], [1.081, 9.934, 6.393], [6.67, 6.762, 9.905], [4.938, 1.954, 5.461], [9.184, 9.005, 8.632], [8.215, 4.016, 10.236], [6.699, 7.479, 7.186], [2.719, 8.654, 3.57], [9.804, 3.993, 2.591], [8.098, 9.429, 3.355], [4.78, 7.033, 2.609], [4.988, 3.582, 8.824], [9.891, 3.081, 5.451], [3.834, 10.402, 6.835], [7.562, 4.512, 7.544], [2.378, 5.068, 8.511], [3.664, 3.948, 6.224], [9.074, 6.323, 10.271], [9.783, 1.793, 0.867], [1.884, 9.291, 0.968], [5.202, 9.599, 4.509], [3.28, 3.315, 0.424], [9.355, 6.317, 7.63], [3.486, 0.441, 9.645], [0.655, 1.614, 9.142], [6.763, 9.384, 9.246]], "Zr": [[8.162, 8.326, 10.498], [6.146, 8.677, 2.833], [1.374, 3.605, 7.63], [0.03, 8.013, 7.445], [5.321, 2.894, 1.86], [3.961, 5.027, 9.889], [0.395, 4.882, 4.307]]}}, "structure_relaxed_by_dft": {"cubic_cell_side_angstrom": 10.461, "positions_angstrom": {"Al": [[9.458, 2.729, 9.745], [4.179, 2.215, 9.574], [5.772, 7.498, 8.679], [8.652, 5.103, 8.768], [5.398, 0.431, 6.028], [5.86, 8.28, 5.721]], "Hf": [[2.828, 9.01, 5.451], [8.2, 3.359, 3.763], [8.494, 2.665, 6.891], [3.227, 5.915, 6.684], [7.809, 6.19, 6.088], [2.831, 10.417, 2.449], [8.55, 0.383, 2.253], [5.302, 10.116, 10.37], [0.476, 3.026, 1.908], [2.481, 8.176, 9.818], [5.511, 3.424, 6.776], [0.587, 0.225, 0.048], [2.219, 0.588, 7.777], [9.541, 8.023, 3.532], [2.332, 6.786, 2.777], [0.593, 5.893, 0.449], [7.614, 5.329, 1.138], [0.268, 1.049, 4.962], [5.135, 5.617, 3.953], [7.909, 10.355, 7.728], [3.232, 2.562, 4.474]], "O": [[6.743, 4.623, 2.998], [4.582, 6.215, 8.262], [5.705, 4.694, 0.825], [6.616, 7.24, 4.467], [1.316, 3.016, 3.861], [4.258, 7.573, 5.904], [9.218, 7.878, 5.626], [2.708, 6.488, 0.605], [10.284, 9.885, 3.525], [7.148, 3.03, 5.405], [3.114, 2.36, 8.158], [7.931, 7.279, 1.968], [3.036, 5.858, 4.444], [0.706, 6.874, 4.226], [9.61, 1.835, 3.272], [4.267, 3.905, 3.319], [4.532, 9.573, 1.672], [9.129, 0.743, 6.248], [0.312, 7.294, 1.862], [0.886, 7.069, 9.245], [5.584, 1.625, 0.152], [2.009, 7.59, 6.844], [1.528, 1.273, 1.529], [6.432, 1.486, 7.309], [5.78, 5.245, 5.814], [2.335, 0.58, 4.363], [1.316, 9.541, 8.847], [6.686, 9.74, 6.259], [0.441, 3.869, 0.004], [6.98, 9.652, 1.132], [9.806, 3.737, 8.184], [7.128, 1.939, 2.549], [4.425, 8.421, 9.447], [4.022, 1.562, 2.739], [8.906, 5.33, 4.585], [1.506, 1.994, 6.363], [1.227, 4.993, 6.398], [1.328, 4.946, 2.303], [8.542, 1.543, 8.708], [9.518, 9.605, 0.846], [1.06, 9.85, 6.262], [6.72, 6.79, 10.017], [4.843, 1.924, 5.414], [9.198, 8.998, 8.598], [8.15, 3.986, 10.113], [6.64, 7.46, 7.154], [2.548, 8.652, 3.486], [9.218, 4.253, 2.145], [7.828, 9.445, 3.502], [4.636, 7.028, 2.62], [5.127, 3.602, 8.764], [9.756, 3.111, 5.36], [3.831, 10.258, 6.756], [7.508, 4.493, 7.454], [2.52, 4.988, 8.617], [3.599, 3.943, 6.127], [9.126, 6.248, 10.267], [9.606, 1.692, 0.737], [1.94, 9.308, 0.876], [5.03, 9.537, 4.492], [3.587, 3.309, 0.402], [9.213, 6.339, 7.607], [3.56, 0.463, 9.577], [0.76, 1.633, 9.026], [6.738, 9.278, 9.115]], "Zr": [[8.205, 8.268, 10.409], [6.053, 8.624, 2.822], [1.438, 3.516, 7.89], [0.038, 7.962, 7.347], [5.345, 2.874, 1.848], [4.212, 5.043, 9.944], [0.489, 4.897, 4.586]]}}, "run_times": ["melt and quench on the learned potential PET-MAD-S 1.6 (with VASP's single points, to correct its pressure), 6 runs (99 to 104 atoms): 5,259 to 7,650 s each on 4 vCPUs (AMD EPYC).", "r²SCAN+rVV10 relaxation in VASP, 6 runs (99 to 104 atoms): 263 to 561 s each on 16 vCPUs (AMD EPYC, Intel Xeon).", "r²SCAN response to a field in VASP, 4 runs (99 to 104 atoms): 938 to 1,430 s each on 16 vCPUs (AMD EPYC, Intel Xeon).", "r²SCAN+rVV10 force constants in VASP, 4 runs (99 to 104 atoms): 441 to 1,292 s each on 16 vCPUs (AMD EPYC, Intel Xeon).", "r²SCAN+rVV10 elastic constants in VASP, 6 runs (99 to 104 atoms): 775 to 1,375 s each on 16 vCPUs (AMD EPYC, Intel Xeon).", "HSE06 levels in VASP, 4 runs (99 to 104 atoms): 188 to 296 s each on 16 vCPUs (AMD EPYC, Intel Xeon).", "r²SCAN optical spectrum in VASP, 4 runs (99 to 104 atoms): 513 to 1,183 s each on 16 vCPUs (AMD EPYC, Intel Xeon)."]}